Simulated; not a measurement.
{"formula": "MgAl2Si6O16", "space_group": "P1", "property": "Seebeck coefficient against doping and temperature", "of": {"carriers": "holes"}, "method": {"name": "Boltzmann equation at a constant relaxation time, on r²SCAN's bands with spin–orbit coupling", "program": "The DFT code and BoltzTraP2 26.3.1", "known_error": "In our only tests with gaps over 1 eV in r²SCAN, on three oxides and TiCoSb, whose gaps reach 2.2 eV, it fell short of all 14 measured coefficients, typically by a third. Our checks add no k-points between the lines that a note describes, so a value can occasionally be off by several times what they show, above all where many bands cross near an edge, as in a supercell."}, "notes": ["Each mass is that of one parabolic band with as many holes and the same conductivity or Seebeck coefficient.", "While one sign of carrier conducts, the coefficient depends on how the relaxation time changes with energy, and not on its length. The second set of values has scattering in proportion to the density of states, which in doped crystals missed measurements by more, nearly always falling short, and sometimes had the wrong sign.", "Doping only moves the Fermi level in the static crystal's bands, which is crude at 10²¹ per cm³. Phonon drag and polarons are left out, and whether the crystal can be so doped or so heated isn't calculated.", "The remaining notes are on the crystal's structure and ground state.", "The gap in r²SCAN is typically 20 to 30% too narrow, by our tests."], "caution": "Some of these results are doubtful; see the notes after them.", "values": {"net_doping_per_cm3": [1e+18, 1e+19, 1e+20, 1e+21], "seebeck_coefficient_microvolt_per_K": {"300 K": [714, 516, 318, 124], "600 K": [781, 582, 384, 187], "900 K": [822, 623, 425, 228]}, "seebeck_coefficient_with_scattering_by_density_of_states_microvolt_per_K": {"300 K": [678, 479, 281, 85], "600 K": [754, 556, 358, 162], "900 K": [803, 605, 406, 211]}, "seebeck_coefficient_by_axis_microvolt_per_K": {"best conducting": {"300 K": [708, 510, 312, 116], "600 K": [769, 571, 372, 174], "900 K": [802, 604, 405, 207]}, "second": {"300 K": [721, 523, 325, 133], "600 K": [795, 596, 398, 203], "900 K": [839, 640, 442, 246]}, "third": {"300 K": [767, 568, 372, 182], "600 K": [832, 633, 435, 238], "900 K": [899, 701, 503, 309]}}, "conductivity_over_relaxation_time_1e18_per_ohm_m_s": {"300 K": [0.0021, 0.021, 0.2, 1.5], "600 K": [0.00098, 0.0098, 0.096, 0.83], "900 K": [0.00067, 0.0067, 0.067, 0.61]}, "conductivity_over_relaxation_time_by_axis_1e18_per_ohm_m_s": {"best conducting": {"300 K": [0.0041, 0.041, 0.39, 2.8], "600 K": [0.0018, 0.018, 0.17, 1.5], "900 K": [0.0011, 0.011, 0.11, 1.0]}, "second": {"300 K": [0.002, 0.02, 0.2, 1.5], "600 K": [0.001, 0.01, 0.1, 0.9], "900 K": [0.00076, 0.0076, 0.076, 0.7]}, "third": {"300 K": [0.00018, 0.0018, 0.018, 0.16], "600 K": [0.00013, 0.0013, 0.013, 0.12], "900 K": [0.00012, 0.0012, 0.012, 0.11]}}, "fermi_level_below_the_valence_band_top_eV": {"300 K": [-0.17, -0.11, -0.05, 0.02], "600 K": [-0.4, -0.28, -0.16, -0.03], "900 K": [-0.64, -0.46, -0.28, -0.09]}, "conductivity_mass_in_electron_masses": {"300 K": [13, 14, 14, 19], "600 K": [29, 29, 29, 34], "900 K": [42, 42, 42, 46]}, "seebeck_mass_in_electron_masses": {"300 K": [5.5, 5.5, 5.5, 4.7], "600 K": [4.6, 4.6, 4.6, 4.3], "900 K": [4.2, 4.2, 4.2, 4.1]}, "highest_power_factor_over_relaxation_time_1e10_W_per_m_K2_s": {"300 K": 2.9, "600 K": 2.9, "900 K": 3.2}, "doping_at_that_power_factor_per_cm3": {"300 K": 4e+20, "600 K": 9e+20, "900 K": 1e+21}, "seebeck_coefficient_at_that_power_factor_microvolt_per_K": {"300 K": 194, "600 K": 197, "900 K": 228}, "gap_of_these_bands_eV": 5.51}, "structure": {"cell": {"a": 5.103, "b": 8.197, "c": 8.265, "alpha": 88.02, "beta": 89.12, "gamma": 85.61}, "sites": [["Mg", "1a", -0.0093, -0.0064, 0.0057], ["Al", "1a", 0.0727, 0.0368, 0.6625], ["Al", "1a", 0.7637, 0.7348, 0.1913], ["Si", "1a", 0.1948, 0.4015, 0.5255], ["Si", "1a", 0.2683, 0.2539, 0.189], ["Si", "1a", 0.267, 0.8916, 0.3342], ["Si", "1a", 0.5765, 0.8895, 0.831], ["Si", "1a", 0.7009, 0.5427, 0.6767], ["Si", "1a", 0.765, 0.3877, 0.029], ["O", "1a", 0.0564, 0.8386, 0.2008], ["O", "1a", 0.1326, 0.2325, 0.6097], ["O", "1a", 0.1253, 0.9094, 0.5055], ["O", "1a", 0.2293, 0.3823, 0.3297], ["O", "1a", 0.2721, 0.9643, 0.8332], ["O", "1a", 0.343, 0.071, 0.2556], ["O", "1a", 0.4622, 0.464, 0.593], ["O", "1a", 0.4892, 0.3058, 0.0601], ["O", "1a", 0.5293, 0.7732, 0.3385], ["O", "1a", 0.6112, 0.7278, 0.7257], ["O", "1a", 0.6708, 0.8537, 0.0152], ["O", "1a", 0.7875, 0.4357, 0.8398], ["O", "1a", 0.7772, 0.0251, 0.7731], ["O", "1a", 0.8087, 0.5334, 0.1419], ["O", "1a", 0.9533, 0.5393, 0.5555], ["O", "1a", 0.9974, 0.2367, 0.0783]], "relaxed_in": "r²SCAN", "starting_structure": "a calculated one from the Alexandria database"}, "ground_state": {"method": "r²SCAN", "program": "dft", "energy_above_hull_meV_per_atom": 57, "magnetic_order": "none"}, "notes_on_the_results": {"notes": ["The holes are so heavy that they may hop rather than move in bands, which the calculation assumes.", "The bands have a gap of 5.51 eV, against a gap of 5.51 eV without spin–orbit coupling.", "Within 0.3 eV of their top, the valence bands have maxima at the zone-boundary point k = (0, 0, 0.5) (one valley), at a point near k = (−0.11, 0.25, 0.08) (2 valleys, 0.09 eV lower) and at the zone-boundary point k = (0, 0, 0.5) (one valley, 0.22 eV lower). Here k is in the reciprocal axes of the conventional cell. Valleys with a barrier of under 15 meV between them count as one. Where two bands cross, the interpolation can make the crossing look like a valley.", "The sums count the calculated bands' states within 1.2 eV of the band edges, with BoltzTraP2's limit on the Fermi function's argument (fd._FD_XMAX) set to 60. For the second set, our script finds the mean squared velocity at each energy in bins of 0.005 meV, on up to eight randomly shifted k-meshes.", "BoltzTraP2 interpolated the bands from 740 k-points that symmetry leaves distinct, and misses further points near the edges by about 1 meV. The crystal's lattice planes lie up to 8.3 Å apart, so each k-point near a band edge was put on a line of 16 across the zone, at right angles to those planes. As a check, the sums were repeated with lines of half as many, and with a Fourier series that is smoother from one line to the next, each time with other random shifts. That changes the given tables of Seebeck coefficients and conductivities by 3% or less, with a coefficient's size taken as at least 86 μV/K and at most 500.", "The values without an axis are for grains of all orientations side by side. In so low a symmetry the axes are the conductivity's principal ones, which are found anew at each doping and temperature. It can conduct under 5% as well along the third as it does at best, so the coefficient there is of little use.", "The highest power factor is sought among the dopings of 10¹⁷ to 10²¹ per cm³ that give the coefficient the carriers' own sign, and leave the Fermi level within 0.5 eV of the gap. At 900 K it is still rising at one of those limits."]}, "run_times": {"this_property": ["r²SCAN+SOC single point with band energies, 3 runs (25 atoms, 32 k-points): from 1.9 min (bands at 62 k-points) to 3.6 min (bands at 105 k-points) on 16 vCPUs (Intel Xeon), summing to 7.4 min.", "r²SCAN+SOC single point with band energies, 3 runs (25 atoms, 32 k-points): from 3.4 min to 4.8 min (both of those: bands at 180 k-points) on 16 vCPUs (Intel Xeon), summing to 13 min.", "BoltzTraP2, band interpolation and Boltzmann transport, 3 runs (25 atoms, 26 bands): from 47 s to 50 s (both of those: 740 irreducible k-points) on 4 vCPUs (AMD EPYC), summing to 2.4 min.", "BoltzTraP2, band interpolation and search for valleys (25 atoms, 26 bands, 207 irreducible k-points): 3 s on 4 vCPUs (AMD EPYC).", "Together these used 5.5 vCPU-hours."]}}